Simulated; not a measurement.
{"step": "Al(CH3)3* + MoCl5* → Al(CH3)3Cl* + MoCl4*", "face": "Mo(321)", "about": "Part of a network of reactions for the thermal atomic layer deposition of Mo on itself. The slab was cut from the crystal at rev-vdW-DF2's lattice (a = 3.149 Å), and is 8.2 Å thick, with its lowest 45% of atoms held. It has narrow (110) terraces, between close-packed steps. In rev-vdW-DF2's tests of this slab with Cl, CO and an adatom, a finer k-mesh than the energies' moved an energy of adsorption by up to 0.02 eV (0.9%), a wider cell (where the site was the same) by 0.010 eV (0.5%), and more held layers by 0.007 eV (0.4%), where the percentages are of those energies' mean size.", "method": "Plane-wave PAW DFT in our DFT code. rev-vdW-DF2 made the structures and vibrations, from starts that learned potentials proposed, and r²SCAN+rVV10, optB88-vdW and RPBE are single points on those structures. optB88-vdW is close kin to rev-vdW-DF2, so their agreement shows little, and RPBE has no dispersion, so it binds large fragments too weakly. A star marks what is adsorbed. Each fragment is alone in its cell on a clean face, where a film that grows is crowded and rough. Energies are electronic, with no zero-point energy unless they say so. The slab is Mo66, with its lowest 30 atoms held, in a cell of 1.11 nm² by 25 Å, with a dipole correction. Its k-mesh is 2×2 shifted for structures and 3×3 for energies, which are extrapolated from a Gaussian smearing of 0.2 eV. Each energy had a search for lower electronic states. rev-vdW-DF2's also tested for a magnet, and the other methods have spin only where it found one. Reactants and products are each at their lowest found, and apart, from runs that aren't among those timed here. For a metal complex that any cycle doses, a whole silane, H2, O2, O3 and N2O, that is only among the forms in which it lands from the gas.", "search": "The learned potential PET-MAD began 36 scans and 80 guesses with the bonds half made, and refined the lowest.", "known_errors": ["Against 9 binding energies of H, O and small molecules on Ru, Rh and Ir, derived from measurements, the mean absolute error was 0.33 eV (29% of the mean size) in rev-vdW-DF2, 0.49 (43%) in r²SCAN+rVV10, 0.33 (29%) in optB88-vdW and 0.29 (25%) in RPBE. In rev-vdW-DF2, all of them were too strong. RPBE's error is mostly that of NH₃ and two alkanes, which it binds too weakly or not at all. In rev-vdW-DF2, 7 differences between them of over 0.2 eV (0.61 on average) were 25% off, and 100% had the right sign. So rev-vdW-DF2 missed our pass mark (0.2 eV and 25%, with differences under 50% off and 85% right in sign). Trends between faces are barely tested. No measured case had a halogen, a precursor or a large ligand, or was on Mo or a compound.", "In all 26 whole reactions that were checked against tabulated enthalpies (of metal halides, carbonyls and RuO₄), all four methods put the way from the gaseous precursor to the film too far uphill, by a mean 1.6 to 1.9 eV a molecule (47% to 57% of the mean size). Their spread doesn't show this error, and how it's shared among the steps is unknown.", "A random 162 steps were searched again on PET-MAD alone, about three times as hard and from another seed. In rev-vdW-DF2 its top was over 0.1 eV lower (about 14% of a typical barrier) in 24, and that much higher in 11. Only 10 of the lower ones were converged saddles that lead to the products, and those were at most 0.5 eV lower.", "As a test of the program alone, VASP made r²SCAN+rVV10 single points on the same structures for 1099 steps of smaller fragments without spin. Its barriers differed from our DFT code's by a mean 0.004 eV (0.6% of their mean size), and by at most 0.03."], "outcome": "Its barrier is unknown, which doesn't show that the step is slow. The search with the potential found no path from these reactants to these products.", "reaction_energy_eV": {"rev-vdW-DF2": 0.16, "r²SCAN+rVV10": 0.19, "optB88-vdW": 0.09, "RPBE": 0.23, "range": "0.14 eV, 84% of their mean size (0.10 eV without RPBE)", "signs": "agree"}, "run_times": ["a search for a fragment's poses with the learned potential PET-MAD (112 atoms): 1,056 s on 16 vCPUs (AMD EPYC).", "a search for a step's saddles with the learned potential PET-MAD (118 atoms): 2,542 s on 16 vCPUs (Intel Xeon)."]}